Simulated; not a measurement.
{"formula": "CaIrGaAl", "space_group": "C2/m", "property": "plasma frequency and Fermi velocity", "method": {"name": "r²SCAN", "program": "The DFT code and BoltzTraP2 26.3.1", "known_error": "In our tests on 28 metals, its plasma frequencies missed the measured ones by 13% in the median and were mostly too high, most of all in the magnets Fe and FeSn, at 1.7 and 2.6 times the measured."}, "notes": ["BoltzTraP2 interpolated the bands from 7743 irreducible k-points. The sums over the Fermi surface are at 300 K, without spin–orbit coupling. The plasma frequency is Drude's, unscreened. All electrons are taken to have one mean free path λ, which isn't calculated. Correlations that make electrons heavier are left out."], "structure": {"cell": {"a": 10.598, "b": 4.167, "c": 7.135, "beta": 90.69}, "sites": [["Ca", "4i", 0.0593, 0, 0.256], ["Ir", "4i", 0.2157, 0, 0.7489], ["Ga", "4i", 0.3406, 0, 0.4447], ["Al", "4i", 0.3264, 0, 0.0605]], "relaxed_in": "r²SCAN", "starting_structure": "a calculated one from the Open Quantum Materials Database"}, "values": {"plasma_frequency_eV": 4.54, "rms_fermi_velocity_1e5_m_per_s": 5.78, "resistivity_times_mean_free_path_1e-16_ohm_m2": 14.7, "lowest_plasma_frequency_eV": 2.43, "highest_plasma_frequency_eV": 5.4, "resistivity_times_mean_free_path_along_best_axis_1e-16_ohm_m2": 10.6, "resistivity_times_mean_free_path_along_worst_axis_1e-16_ohm_m2": 40.6}, "ground_state": {"method": "r²SCAN", "program": "dft", "energy_above_hull_meV_per_atom": 64, "magnetic_order": "none"}, "notes_on_the_results": {"notes": ["The plasma frequency is 5.40 eV along b, 5.18 along c and 2.43 along a, with a root mean square of 4.54. On their own k-mesh, these sums have 0.46 states per eV and atom at the Fermi level.", "The resistivity times λ is 10.6 × 10⁻¹⁶ Ω m² along b, 11.7 along c and 40.6 along a, with a harmonic mean of 14.7."]}, "run_times": {"this_property": ["r²SCAN single point with band energies, 13 runs (8 atoms, 288 k-points): from 9 s (bands at 148 k-points) to 39 s (bands at 1,936 k-points) on 16 vCPUs (AMD EPYC), summing to 4.2 min.", "BoltzTraP2, band interpolation and Boltzmann transport, 4 runs (8 atoms, 5 bands): from 4 s (148 irreducible k-points) to 36 s (2,731 irreducible k-points) on 4 vCPUs (AMD EPYC), summing to 54 s.", "BoltzTraP2, band interpolation and Boltzmann transport (8 atoms, 5 bands, 7,743 irreducible k-points): 2.1 min on 32 vCPUs (AMD EPYC).", "Together these used 2.3 vCPU-hours."]}}